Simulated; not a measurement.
{"material": "amorphous SiO₂/largely crystalline HfO₂ with an oxide layer of 75% Po and 25% Lu", "family": "dipole layers between amorphous silica and largely crystalline hafnia", "design": {"dopant": "Lu", "codopant": "Po", "share": 75}, "added_cations_1e14_per_cm2": {"Lu": 1.81, "Po": 5.44}, "method": "Learned potentials made this structure. NEP89 quenched the two films, and PET-MAD relaxed them, and then, with every mass set to 25 u, melted the middle of the stack at 5000 K, held it at 3200 K for 4.5 ps, cooled it to 1400 K in 9 ps and then to 100 K, and relaxed it. r²SCAN at 500 eV (PAW, Γ point, dipole correction) then relaxed it for up to 12 steps, towards 0.12 eV/Å. Atoms tagged 0 stayed where the potentials put them, and those tagged 2 moved as one body. The undoped stacks' and crystalline oxides' values were calculated beforehand in the DFT code, with the same PAW files. A threshold shift is the vacuum step of a blank, which is the same stack with a layer of HfO₂, less this stack's.", "check_against_measurements": "This method missed its check: for six elements, differences between mean shifts were 0.32 V off, where 0.25 was allowed and predicting no change gives 0.44. That supports a large change's direction, and not its size. The other quantities are unchecked. No measured shift was compared for Lu. No measured shift was compared for Po.", "limits": "There is no silicon channel, gate metal or fixed charge, and the layer was put at the interface by hand. The potentials have no explicit long-range electrostatics. PET-MAD's energies favour large dipoles more than r²SCAN's do, so it probably exaggerates differences between layers. The slab's free faces can set its gap. The melt's height is fixed by an assumed volume for each oxide, which the added thickness mostly repeats.", "note": "This is one small glass. Its step scatters from glass to glass by 0.6 to 1.2 V, depending on the layer, so only the mean of many is a prediction. A state's shares are as the DFT code divides it among the atoms, and another division would give other shares.", "zero_of_the_shifts": "The blank only adds HfO₂ to HfO₂, which should shift nothing, yet its vacuum step lies 0.26 ± 0.05 V from that of the stack with no layer, for an unknown cause. So the zero of these shifts is unsure by about that much, and those from the blank were mostly more negative than the measured ones.", "threshold_shift_of_all_cells_V": {"mean": -0.796, "standard_error": 0.071, "cells": 125, "mean_from_the_stack_with_no_layer": -0.527}, "r2SCAN": {"vacuum_step_hafnia_less_silica_eV": -1.343, "slab_gap_eV": 3.6, "highest_filled_state_shares": {"O": 0.94, "Si": 0.0, "Hf": 0.04, "Po": 0.01, "Lu": 0.0}, "lowest_empty_state_shares": {"O": 0.47, "Si": 0.02, "Hf": 0.07, "Po": 0.43, "Lu": 0.0}, "threshold_shift_V": -0.448, "largest_force_left_eV_per_angstrom": 0.065, "dopants": {"Lu": {"effective_coordination_number": 4.82, "oxygen_bond_angstrom": 2.193, "share_of_its_oxygens_on_Si": 0.27, "share_of_its_oxygens_on_Hf": 0.64}, "Po": {"effective_coordination_number": 3.74, "oxygen_bond_angstrom": 2.099, "share_of_its_oxygens_on_Si": 0.29, "share_of_its_oxygens_on_Hf": 0.67}}, "Si_O_Si_bridges": 42, "oxygens_on_one_Si": 12, "O_O_bonds": 0}, "structure_from_the_learned_potentials": {"cell_angstrom": [10.5, 10.5, 30.0], "elements": "O O Si O Si O Si O O O O Si O Si O O Si O O O O O O Si O O O O Si O O O Si Si Si O O Si O O Si O Si O O Si Si O O Si O Si Si O Si Si O O O O O O O O O O O Si O O Si Si Hf O O Hf O Hf Hf O O O O O O Hf O Hf O O O O O Hf Hf O Hf Hf O O Hf Hf O O Hf Hf Hf O O Hf O Hf O O O O O O Hf Hf O O O Hf O Hf O O O O O O O O O O O O Hf O O O Hf Hf Po O O O O O O O Po O O Po O Lu O O Lu O O O Po Po Po", "tags": "11100011000100101010111111001111011110100100110001010000101110011011010122222211221222221121222212211121121121211122221212121121112111112112112111111111111111111111111", "positions_angstrom": [[7.365, 1.622, 18.383], [3.43, 6.243, 9.86], [0.775, 5.843, 10.888], [10.055, 2.446, 9.193], [4.059, 4.326, 6.243], [10.076, 6.903, 8.035], [4.296, 7.218, 10.87], [6.764, 0.594, 16.005], [9.13, 8.247, 6.156], [6.52, 6.773, 7.998], [8.006, 0.011, 6.088], [2.437, 8.986, 12.641], [5.602, 4.932, 6.177], [1.937, 6.441, 5.935], [1.052, 7.218, 10.003], [5.473, 0.71, 6.826], [8.696, 4.5, 11.703], [7.048, 4.171, 8.23], [9.666, 5.804, 11.306], [9.766, 10.467, 7.941], [8.883, 0.272, 10.347], [5.507, 7.9, 10.057], [3.631, 0.87, 10.614], [3.907, 1.942, 9.455], [5.321, 4.782, 9.906], [6.566, 8.696, 14.626], [3.003, 5.303, 5.397], [2.064, 6.485, 7.56], [8.46, 9.358, 11.05], [7.855, 4.877, 12.97], [0.848, 4.509, 9.922], [4.823, 6.428, 12.215], [3.913, 1.186, 6.67], [10.209, 8.393, 13.421], [6.431, 3.647, 9.6], [3.374, 9.657, 13.807], [1.883, 5.602, 12.046], [9.46, 9.825, 6.451], [7.615, 3.776, 10.66], [7.665, 1.368, 8.283], [1.809, 9.397, 6.193], [8.108, 8.137, 10.004], [6.841, 5.403, 7.175], [6.835, 9.361, 8.202], [9.692, 8.96, 12.008], [0.276, 3.099, 10.482], [6.793, 7.977, 9.057], [0.389, 10.054, 5.667], [3.007, 0.001, 5.96], [3.95, 0.681, 13.991], [3.948, 2.685, 5.951], [3.807, 4.777, 9.301], [1.074, 7.456, 8.396], [0.328, 6.162, 5.63], [9.141, 1.09, 8.957], [9.542, 6.713, 6.508], [5.476, 0.754, 13.413], [3.537, 4.511, 7.724], [5.514, 2.283, 9.4], [7.5, 5.964, 16.086], [9.791, 3.289, 11.758], [3.166, 1.264, 8.115], [1.465, 8.93, 7.755], [1.351, 2.08, 11.034], [3.327, 8.347, 11.467], [2.218, 7.992, 5.431], [1.655, 10.218, 11.941], [7.198, 1.979, 16.785], [8.254, 5.712, 6.395], [3.237, 3.371, 9.898], [6.946, 0.243, 7.332], [2.405, 1.096, 11.65], [9.799, 8.762, 24.166], [2.796, 2.264, 22.597], [8.044, 4.668, 24.592], [8.048, 0.854, 23.077], [9.794, 2.266, 22.594], [4.546, 0.854, 23.08], [6.282, 4.98, 20.388], [8.078, 0.946, 20.909], [2.796, 7.512, 22.58], [1.047, 9.906, 24.598], [4.609, 6.185, 20.91], [8.05, 9.91, 24.598], [9.798, 4.985, 22.778], [6.298, 8.763, 24.17], [6.296, 10.239, 22.788], [1.049, 6.1, 23.06], [1.24, 1.164, 20.915], [2.54, 6.282, 18.297], [4.544, 9.91, 24.603], [2.58, 8.907, 19.444], [9.802, 7.512, 22.578], [2.798, 3.518, 24.178], [6.297, 3.521, 24.173], [8.045, 2.224, 24.549], [3.102, 2.263, 20.321], [9.796, 3.519, 24.176], [9.799, 10.239, 22.782], [5.36, 5.194, 14.476], [3.596, 2.362, 17.048], [1.965, 5.253, 16.457], [4.549, 2.222, 24.554], [7.661, 3.405, 20.375], [2.94, 8.215, 17.562], [1.048, 0.853, 23.076], [9.468, 2.482, 20.449], [0.848, 6.39, 20.891], [1.047, 7.464, 24.536], [9.52, 7.315, 20.43], [1.048, 4.662, 24.594], [2.668, 5.927, 20.204], [10.447, 4.902, 16.552], [5.057, 7.893, 18.74], [6.297, 4.986, 22.772], [8.05, 7.47, 24.531], [6.293, 2.265, 22.593], [2.799, 4.983, 22.78], [1.191, 10.316, 19.336], [8.048, 6.103, 23.058], [2.592, 5.392, 14.616], [4.549, 4.667, 24.594], [6.208, 10.298, 19.293], [2.797, 8.761, 24.168], [2.14, 1.506, 18.478], [6.143, 1.847, 20.129], [1.043, 2.219, 24.55], [1.807, 3.128, 16.397], [10.119, 3.687, 19.019], [7.659, 8.5, 20.199], [6.299, 7.516, 22.579], [4.979, 3.486, 20.657], [6.006, 3.073, 16.559], [2.348, 4.049, 20.067], [9.256, 7.272, 14.05], [1.114, 9.543, 17.357], [4.551, 7.469, 24.531], [3.788, 4.401, 17.043], [5.558, 5.139, 16.504], [2.797, 10.237, 22.784], [8.023, 6.031, 20.962], [4.527, 0.853, 21.028], [4.548, 6.102, 23.059], [8.33, 10.217, 19.144], [3.714, 4.869, 13.085], [6.315, 5.269, 18.466], [8.671, 2.553, 16.38], [4.56, 2.032, 18.772], [10.185, 9.562, 14.645], [9.922, 1.089, 18.968], [4.173, 9.648, 16.829], [3.832, 1.324, 15.431], [8.738, 5.054, 17.64], [10.078, 9.187, 19.906], [1.288, 8.025, 13.233], [5.949, 8.76, 16.832], [7.169, 9.535, 12.021], [0.093, 2.452, 17.327], [3.068, 1.669, 13.018], [9.481, 6.763, 18.48], [7.223, 6.48, 14.01], [8.686, 9.539, 17.331], [4.733, 7.106, 16.443], [1.676, 7.336, 16.207], [10.182, 8.374, 16.389], [7.264, 10.482, 13.924], [5.573, 8.758, 20.483]]}, "structure_after_r2SCAN": {"cell_angstrom": [10.5, 10.5, 30.0], "elements": "O O Si O Si O Si O O O O Si O Si O O Si O O O O O O Si O O O O Si O O O Si Si Si O O Si O O Si O Si O O Si Si O O Si O Si Si O Si Si O O O O O O O O O O O Si O O Si Si Hf O O Hf O Hf Hf O O O O O O Hf O Hf O O O O O Hf Hf O Hf Hf O O Hf Hf O O Hf Hf Hf O O Hf O Hf O O O O O O Hf Hf O O O Hf O Hf O O O O O O O O O O O O Hf O O O Hf Hf Po O O O O O O O Po O O Po O Lu O O Lu O O O Po Po Po", "tags": "11100011000100101010111111001111011110100100110001010000101110011011010122222211221222221121222212211121121121211122221212121121112111112112112111111111111111111111111", "positions_angstrom": [[6.953, 1.463, 18.463], [3.388, 6.219, 9.902], [0.691, 5.876, 10.877], [10.055, 2.446, 9.193], [4.059, 4.326, 6.243], [10.076, 6.903, 8.035], [4.275, 7.194, 10.904], [6.401, 0.467, 16.067], [9.13, 8.247, 6.156], [6.52, 6.773, 7.998], [8.006, 0.011, 6.088], [2.302, 8.95, 12.64], [5.602, 4.932, 6.177], [1.937, 6.441, 5.935], [1.017, 7.244, 10.008], [5.473, 0.71, 6.826], [8.647, 4.508, 11.712], [7.048, 4.171, 8.23], [9.581, 5.827, 11.292], [9.766, 10.467, 7.941], [8.876, 0.278, 10.353], [5.479, 7.872, 10.062], [3.594, 0.881, 10.628], [3.886, 1.944, 9.462], [5.311, 4.795, 9.886], [6.304, 8.55, 14.649], [3.003, 5.303, 5.397], [2.064, 6.485, 7.56], [8.365, 9.414, 11.092], [7.811, 4.839, 13.003], [0.808, 4.54, 9.924], [4.771, 6.358, 12.245], [3.913, 1.186, 6.67], [10.041, 8.361, 13.511], [6.41, 3.65, 9.592], [3.195, 9.628, 13.835], [1.762, 5.643, 12.072], [9.46, 9.825, 6.451], [7.574, 3.77, 10.677], [7.665, 1.368, 8.283], [1.809, 9.397, 6.193], [8.064, 8.168, 10.054], [6.841, 5.403, 7.175], [6.835, 9.361, 8.202], [9.531, 8.987, 12.124], [0.247, 3.124, 10.479], [6.793, 7.977, 9.057], [0.389, 10.054, 5.667], [3.007, 0.001, 5.96], [3.768, 0.646, 14.027], [3.948, 2.685, 5.951], [3.793, 4.777, 9.302], [1.074, 7.456, 8.396], [0.328, 6.162, 5.63], [9.141, 1.09, 8.957], [9.542, 6.713, 6.508], [5.303, 0.698, 13.478], [3.537, 4.511, 7.724], [5.493, 2.285, 9.406], [7.17, 5.849, 16.164], [9.775, 3.332, 11.76], [3.166, 1.264, 8.115], [1.465, 8.93, 7.755], [1.318, 2.102, 11.031], [3.266, 8.28, 11.54], [2.218, 7.992, 5.431], [1.584, 10.184, 11.874], [6.836, 1.832, 16.862], [8.254, 5.712, 6.395], [3.223, 3.376, 9.911], [6.946, 0.243, 7.332], [2.337, 1.074, 11.631], [9.306, 8.597, 24.236], [2.302, 2.1, 22.668], [7.551, 4.504, 24.663], [7.555, 0.69, 23.148], [9.3, 2.102, 22.665], [4.053, 0.69, 23.151], [5.827, 4.811, 20.463], [7.61, 0.758, 20.971], [2.303, 7.348, 22.651], [0.554, 9.742, 24.668], [4.142, 6.034, 20.956], [7.557, 9.746, 24.669], [9.304, 4.82, 22.848], [5.805, 8.598, 24.24], [5.803, 10.074, 22.859], [0.556, 5.935, 23.131], [0.718, 1.031, 20.981], [2.13, 6.103, 18.353], [4.051, 9.745, 24.674], [2.084, 8.694, 19.561], [9.309, 7.348, 22.648], [2.305, 3.353, 24.249], [5.804, 3.356, 24.244], [7.552, 2.06, 24.62], [2.64, 2.117, 20.386], [9.302, 3.354, 24.247], [9.306, 10.074, 22.852], [5.119, 5.075, 14.507], [3.207, 2.212, 17.109], [1.612, 5.078, 16.479], [4.055, 2.058, 24.624], [7.184, 3.231, 20.464], [2.446, 8.06, 17.668], [0.554, 0.689, 23.147], [8.998, 2.266, 20.528], [0.366, 6.224, 20.962], [0.554, 7.299, 24.607], [9.051, 7.154, 20.513], [0.554, 4.498, 24.664], [2.193, 5.794, 20.277], [10.094, 4.706, 16.715], [4.591, 7.794, 18.781], [5.804, 4.821, 22.843], [7.557, 7.306, 24.602], [5.799, 2.1, 22.664], [2.306, 4.818, 22.85], [0.719, 10.149, 19.427], [7.555, 5.938, 23.129], [2.338, 5.229, 14.658], [4.056, 4.502, 24.665], [5.745, 10.136, 19.348], [2.304, 8.596, 24.239], [1.699, 1.341, 18.557], [5.685, 1.682, 20.198], [0.55, 2.055, 24.621], [1.444, 2.961, 16.433], [9.626, 3.52, 19.13], [7.176, 8.335, 20.274], [5.806, 7.351, 22.65], [4.508, 3.32, 20.724], [5.703, 2.983, 16.642], [1.91, 3.911, 20.118], [9.066, 7.221, 14.114], [0.644, 9.346, 17.474], [4.058, 7.305, 24.602], [3.433, 4.248, 17.078], [5.211, 5.013, 16.57], [2.304, 10.073, 22.855], [7.549, 5.872, 21.031], [4.049, 0.682, 21.087], [4.054, 5.937, 23.13], [7.871, 10.033, 19.18], [3.499, 4.865, 13.104], [5.941, 5.146, 18.54], [8.316, 2.392, 16.474], [4.129, 1.888, 18.834], [9.961, 9.455, 14.79], [9.472, 0.898, 19.002], [3.65, 9.506, 16.888], [3.608, 1.255, 15.477], [8.35, 4.877, 17.738], [9.605, 9.027, 19.995], [1.124, 8.034, 13.266], [5.435, 8.637, 16.895], [7.05, 9.667, 12.011], [-0.272, 2.324, 17.431], [2.933, 1.647, 13.032], [9.057, 6.592, 18.567], [6.969, 6.358, 14.062], [8.195, 9.264, 17.4], [4.337, 6.947, 16.464], [1.212, 7.149, 16.278], [9.748, 8.165, 16.425], [7.016, 10.337, 14.015], [5.116, 8.602, 20.546]]}, "run_times": ["melt and quench of 2 cells with the learned potential PET-MAD, 64 runs (167 atoms): 2,198 to 5,566 s each on 4 vCPUs (AMD EPYC, Intel Xeon).", "r²SCAN relaxation, 126 runs (167 atoms): 464 to 2,508 s each on 16 vCPUs (AMD EPYC, Intel Xeon).", "HSE06 single point, 4 runs (167 atoms): 649 to 1,400 s each on 16 vCPUs (AMD EPYC, Intel Xeon)."]}